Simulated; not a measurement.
{"formula": "Mn5SiB2", "space_group": "I4/mcm", "property": "phonon spectrum", "method": {"name": "harmonic phonons by finite displacements in r²SCAN", "program": "The DFT code for the forces and phonopy 4.13 for the interpolation, with our own scripts for the force constants and sums", "known_error": "In our tests on crystals that r²SCAN makes magnetic metals, the highest optical frequency at Γ, without any longitudinal shift, was typically 4% from the measured one and at worst 19% (12 crystals), but it gave a stable ferromagnet (hcp Co) a large imaginary mode in two programs."}, "notes": ["The force constants are from frozen waves at 4 distinct wavevectors, on a superlattice that is at least 11 Å across.", "The electrons are smeared by 0.15 eV, which weakens any anomaly that comes from the Fermi surface.", "The sums over the modes are given whether or not the crystal survives to each temperature, and leave out anharmonicity, thermal expansion, the electrons' part and the spins' part.", "The k-points can move a metal's low modes far: in our tests a denser mesh raised one by half in one metal, and made a large imaginary one real in another.", "An instability that the Fermi surface causes between the calculated wavevectors could be missed, as could a weak one to a uniform strain.", "The Debye temperature is that of a Debye spectrum with the same mean frequency, and can lie far from the usual one, which rests on the sound waves.", "The dispersion's lines are in the reciprocal axes of the conventional cell, and run from Γ up to the wave that doubles the primitive cell. A point with * is interpolated, which is least sure for the lowest branches, and can make a real mode imaginary.", "Wavevectors q are in the reciprocal axes of the conventional cell.", "The remaining notes are on the crystal's structure and ground state.", "r²SCAN can give a metal moments that are too large, or that the real one lacks, and can choose the wrong order."], "values": {"has_imaginary_modes": false, "highest_frequency_cm-1": 632, "optical_frequencies_at_gamma_cm-1": [164, 171, 171, 189, 189, 190, 206, 208, 226, 226, 228, 228, 232, 232, 238, 258, 269, 269, 272, 280, 285, 302, 302, 305, 308, 308, 314, 368, 410, 421, 421, 441, 441, 500, 500, 531, 548, 548, 555, 555, 564, 571, 575, 621, 632], "frequencies_at_zone_boundary_cm-1": {"q = (0, 0, 1)": [117, 117, 159, 164, 175, 175, 182, 182, 196, 198, 212, 212, 214, 223, 227, 227, 248, 248, 250, 250, 257, 258, 258, 267, 271, 275, 305, 305, 331, 331, 342, 419, 423, 423, 438, 438, 500, 500, 543, 548, 551, 551, 560, 560, 560, 577, 618, 627], "q = (1/2, 0, 1/2)": [127, 127, 140, 140, 169, 169, 188, 188, 192, 192, 207, 207, 217, 217, 236, 236, 243, 243, 250, 250, 261, 261, 274, 274, 282, 282, 314, 314, 318, 318, 392, 392, 429, 429, 432, 432, 498, 498, 542, 542, 555, 555, 556, 556, 574, 574, 620, 620], "q = (1/2, 1/2, 0)": [143, 144, 165, 166, 169, 171, 172, 183, 185, 188, 188, 197, 221, 223, 231, 233, 240, 243, 258, 263, 265, 274, 275, 278, 278, 298, 299, 314, 318, 322, 389, 399, 419, 426, 440, 440, 486, 492, 547, 547, 550, 551, 555, 557, 573, 575, 616, 628]}, "dispersion_cm-1": {"(ζ, 0, 0)": {"ζ = 0": [0, 0, 0, 164, 171, 171, 189, 189, 190, 206, 208, 226, 226, 228, 228, 232, 232, 238, 258, 269, 269, 272, 280, 285, 302, 302, 305, 308, 308, 314, 368, 410, 421, 421, 441, 441, 500, 500, 531, 548, 548, 555, 555, 564, 571, 575, 621, 632], "ζ = 1/2*": [128, 130, 138, 149, 152, 181, 181, 183, 190, 202, 204, 205, 219, 224, 229, 232, 237, 242, 244, 260, 261, 273, 276, 277, 277, 284, 305, 313, 318, 324, 386, 398, 429, 429, 430, 435, 496, 500, 540, 544, 551, 555, 557, 558, 571, 577, 618, 622], "ζ = 1": [117, 117, 159, 164, 175, 175, 182, 182, 196, 198, 212, 212, 214, 223, 227, 227, 248, 248, 250, 250, 257, 258, 258, 267, 271, 275, 305, 305, 331, 331, 342, 419, 423, 423, 438, 438, 500, 500, 543, 548, 551, 551, 560, 560, 560, 577, 618, 627]}, "(ζ, ζ, 0)": {"ζ = 0": [0, 0, 0, 164, 171, 171, 189, 189, 190, 206, 208, 226, 226, 228, 228, 232, 232, 238, 258, 269, 269, 272, 280, 285, 302, 302, 305, 308, 308, 314, 368, 410, 421, 421, 441, 441, 500, 500, 531, 548, 548, 555, 555, 564, 571, 575, 621, 632], "ζ = 1/4*": [92, 94, 142, 167, 168, 174, 183, 184, 188, 191, 205, 211, 219, 221, 223, 226, 242, 248, 248, 250, 265, 276, 280, 281, 286, 301, 301, 315, 316, 326, 385, 400, 420, 430, 433, 441, 493, 499, 536, 548, 549, 552, 556, 560, 573, 577, 618, 627], "ζ = 1/2": [143, 144, 165, 166, 169, 171, 172, 183, 185, 188, 188, 197, 221, 223, 231, 233, 240, 243, 258, 263, 265, 274, 275, 278, 278, 298, 299, 314, 318, 322, 389, 399, 419, 426, 440, 440, 486, 492, 547, 547, 550, 551, 555, 557, 573, 575, 616, 628]}, "(0, 0, ζ)": {"ζ = 0": [0, 0, 0, 164, 171, 171, 189, 189, 190, 206, 208, 226, 226, 228, 228, 232, 232, 238, 258, 269, 269, 272, 280, 285, 302, 302, 305, 308, 308, 314, 368, 410, 421, 421, 441, 441, 500, 500, 531, 548, 548, 555, 555, 564, 571, 575, 621, 632], "ζ = 1/2*": [78, 78, 100, 162, 173, 173, 186, 186, 194, 205, 218, 218, 218, 221, 229, 237, 237, 241, 251, 251, 261, 270, 273, 277, 285, 297, 305, 305, 321, 321, 356, 414, 422, 422, 440, 440, 500, 500, 537, 549, 549, 558, 558, 559, 562, 576, 620, 629], "ζ = 1": [117, 117, 159, 164, 175, 175, 182, 182, 196, 198, 212, 212, 214, 223, 227, 227, 248, 248, 250, 250, 257, 258, 258, 267, 271, 275, 305, 305, 331, 331, 342, 419, 423, 423, 438, 438, 500, 500, 543, 548, 551, 551, 560, 560, 560, 577, 618, 627]}}, "density_of_states": {"bin_width_cm-1": 40, "percent_of_modes": [0, 0, 2, 5, 13, 13, 16, 10, 2, 3, 9, 0, 4, 12, 5, 4]}, "mean_frequency_cm-1": 334, "mean_frequency_by_element_cm-1": {"Mn": 246, "Si": 367, "B": 538}, "debye_temperature_of_the_mean_frequency_K": 641, "widest_gap_cm-1": 45, "branch_groups": [{"branches": 30, "range_cm-1": [0, 331], "kinetic_energy_percent": {"Mn": 93}}, {"branches": 6, "range_cm-1": [342, 441], "kinetic_energy_percent": {"Si": 75, "Mn": 23}}, {"branches": 2, "range_cm-1": [486, 500], "kinetic_energy_percent": {"B": 94}}, {"branches": 8, "range_cm-1": [531, 578], "kinetic_energy_percent": {"B": 93}}, {"branches": 2, "range_cm-1": [616, 632], "kinetic_energy_percent": {"B": 97}}], "zero_point_energy_meV_per_atom": 62.1, "vibrational_free_energy_meV_per_atom": {"50 K": 62, "100 K": 61, "200 K": 54, "298 K": 38, "600 K": -46, "1000 K": -214}, "vibrational_entropy_J_per_K_mol_atoms": {"50 K": 0.5, "100 K": 3.3, "200 K": 11.4, "298 K": 18.6, "600 K": 33.9, "1000 K": 46.2}, "isochoric_heat_capacity_J_per_K_mol_atoms": {"50 K": 1.6, "100 K": 7.5, "200 K": 15.9, "298 K": 19.8, "600 K": 23.4, "1000 K": 24.4}, "isochoric_specific_heat_at_298_K_J_per_g_K": 0.489, "mean_on_site_force_constant_N_per_m": {"Mn": 218, "Si": 239, "B": 189}, "rms_displacement_along_one_axis_at_298_K_Å": {"Mn": 0.059, "Si": 0.06, "B": 0.067}, "rms_displacement_along_one_axis_at_0_K_Å": {"Mn": 0.037, "Si": 0.043, "B": 0.056}, "rms_displacement_by_axis_at_298_K_Å": {"Mn": {"c": 0.061, "perpendicular to c": 0.058}, "Si": {"c": 0.065, "perpendicular to c": 0.058}, "B": {"c": 0.069, "perpendicular to c": 0.066}}}, "structure": {"cell": {"a": 5.584, "c": 10.397}, "sites": [["Mn", "4c", 0, 0, 0], ["Mn", "16l", 0.1698, 0.6698, 0.1364], ["Si", "4a", 0, 0, 0.25], ["B", "8h", 0.3816, 0.8816, 0]], "relaxed_in": "r²SCAN", "starting_structure": "a calculated one from the Materials Project"}, "ground_state": {"method": "r²SCAN", "program": "dft", "energy_above_hull_meV_per_atom": 28, "magnetic_order": "ferromagnetic"}, "notes_on_the_results": {"notes": ["The zone's boundary is listed only where a wave doubles the cell. The softest mode there has 93% of its kinetic energy on Mn, and moves the atoms mostly perpendicular to c.", "The forces are those of its calculated ferromagnetic order at 0 K."]}, "run_times": {"this_property": ["r²SCAN single point (16 atoms, 256 k-points, spin-polarised): 1.9 min on 4 vCPUs (Intel Xeon).", "r²SCAN single point, 35 runs (spin-polarised): from 2.4 min (16 atoms, 256 k-points) to 23 min (32 atoms, 128 k-points) on 16 vCPUs, summing to 4.4 h.", "phonopy, phonon spectrum and thermal properties from given force constants (16 atoms): 2 s on 4 vCPUs (AMD EPYC).", "phonopy, phonon density of states from given force constants (16 atoms): 2 s on 4 vCPUs (AMD EPYC).", "phonopy, phonon dispersion from given force constants (16 atoms): 1 s on 4 vCPUs (AMD EPYC).", "Together these used 71 vCPU-hours."]}}